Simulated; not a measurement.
{"formula": "FeTi2O2(PO4)2", "space_group": "P2_1/c", "property": "magnetic ground state among collinear orders", "method": {"name": "r²SCAN+U (U = 2.5 eV on Fe and 1.4 eV on Ti)", "program": "dft", "known_error": "On oxides and halides with a U in our tests, it told rightly whether a magnet has a net moment or is an antiferromagnet in 158 of 184, missed measured ordered moments by 0.3 μB on average, and gave an order to 10 of 11 that really have none. Its competing phases and elements may have used one too. Put on one zero, their energies agreed within 0.13 meV per atom in nine of ten, but about one magnetic run in fifty ended in another state."}, "notes": ["The moments are spins alone, and a site's is that within a sphere whose radius is about 0.4 of its atom's shortest bond.", "In our tests on oxides, the gap in r²SCAN with a U missed measured ones by 0.5 eV on average, and was about as often too wide as too narrow."], "caution": "Some of these results are doubtful; see the notes after them.", "structure": {"cell": {"a": 7.379, "b": 7.393, "c": 7.354, "beta": 119.22}, "sites": [["Fe", "2a", 0, 0, 0], ["Ti", "4e", 0.2668, 0.2239, 0.7911], ["P", "4e", 0.2475, 0.623, 0.9981], ["O", "4e", 0.0583, 0.7495, 0.9068], ["O", "4e", 0.2277, 0.0036, 0.3226], ["O", "4e", 0.2348, 0.1629, 1.0031], ["O", "4e", 0.2562, 0.5106, 0.1769], ["O", "4e", 0.441, 0.7409, 0.0778]], "relaxed_in": "r²SCAN+U (U = 2.5 eV on Fe and 1.4 eV on Ti)", "starting_structure": "a calculated one from the Materials Project"}, "values": {"magnetic_order": "ferromagnetic", "kind_of_order_is_decided_in_this_method": false, "net_moment_μB_per_formula_unit": 4.0, "magnetisation_T": 0.27, "site_moments_μB": {"Fe": 3.49}, "list_of_orders": [{"order": "parallel spins", "energy_meV_per_magnetic_atom": 0}, {"order": "spins opposed in none of the Fe–Fe pairs at 5.21 Å, half at 7.39 Å and all at 7.45 Å", "energy_meV_per_magnetic_atom": 0.0}, {"order": "spins opposed in half of the Fe–Fe pairs at 5.21 Å, half at 7.39 Å and all at 7.45 Å", "energy_meV_per_magnetic_atom": 0.1}, {"order": "spins opposed in half of the Fe–Fe pairs at 5.21 Å, all at 7.39 Å and none at 7.45 Å", "energy_meV_per_magnetic_atom": 0.1}, {"order": "spins opposed in all of the Fe–Fe pairs at 5.21 Å, half at 7.39 Å and all at 7.45 Å", "energy_meV_per_magnetic_atom": 0.3}]}, "ground_state": {"method": "r²SCAN+U", "program": "dft", "energy_above_hull_meV_per_atom": 0}, "notes_on_the_results": {"notes": ["By their coarse meshes of k-points, the list's energies can be several meV off.", "The lowest orders that were compared lie within 1 meV per magnetic atom of each other, so in this method the crystal would order only below about 10 K, if at all, unless other pairs of spins couple more strongly.", "The magnetic order is undecided, since the lowest states are too close to rank with confidence. One of them has opposed spins and no net moment, and the values are for another.", "This is the lowest state found from 11 collinear starts. The list's distances and energies, per Fe, are from rougher runs with fewer k-points, on the structure relaxed from parallel spins. With the full k-points, and relaxed only where that promised a gain, the best other state lies within 0.1 meV per Fe of it. The list leaves out further states, from +0.1 up.", "The electrons with a U may settle in several states, and this is the lowest that a search found in this cell."]}}